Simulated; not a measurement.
{"formula": "Cu2CdGeSe2S2", "space_group": "Fmm2", "property": "point defect", "of": {"defect": "interstitial H"}, "method": {"name": "HSE06 supercell at one k-point, with the atoms held where r²SCAN left them after a search in PBEsol, and corrected for its size", "program": "VASP 6.6.1, with our DFT code for the band gap and the permittivities, and pydefect 0.10.1 for the correction", "known_error": "Hydrogen's levels were 0.09 eV from measured ones on average in eight semiconductors."}, "notes": ["Only its likeliest places were calculated, so a lower one may have been missed. Only the nearest neighbours are listed, so longer bonds may be left out.", "The remaining notes are on the crystal's structure and ground state.", "r²SCAN puts Cu's and Ag's filled d levels too high, so such a compound's gap is typically 0.6 to 1.1 eV too narrow, and can close."], "caution": "Some of these results are doubtful; see the notes after them.", "values": {"host_band_gap_eV": 1.22, "stable_charges": [1, -1], "transition_levels": [{"charges": "+1/-1", "above_valence_band_eV": 1.1, "below_conduction_band_eV": 0.12}]}, "structure": {"cell": {"a": 7.944, "b": 7.976, "c": 10.792}, "sites": [["Cu", "8b", 0.25, 0.25, 0], ["Cd", "4a", 0, 0, 0.228], ["Ge", "4a", 0, 0, 0.7329], ["Se", "8c", 0, 0.2324, 0.8714], ["S", "8d", 0.2248, 0, 0.6024]], "relaxed_in": "r²SCAN", "starting_structure": "a calculated one from the Open Quantum Materials Database"}, "ground_state": {"method": "r²SCAN", "program": "our DFT code", "energy_above_hull_meV_per_atom": 16, "magnetic_order": "none"}, "notes_on_the_results": {"notes": ["Charges from +1 to −1 were calculated, in a supercell of 48 atoms whose images lie 10.4 Å apart. There, at one mean-value k-point, away from Γ, VASP relaxed twelve defect structures with PBEsol, and then, with r²SCAN, the best at each charge that the defect held. A relaxation stops, often at its first step in the second functional, once it is predicted to gain under 4 meV more in the first or 8 meV in the second, and that gain is counted. One that runs out of steps may have up to 50 meV left. The size correction (after Kumagai and Oba) uses a static permittivity of 11.3 to 11.8 by axis, from our DFT code's perturbation theory with r²SCAN. That functional gives this crystal a direct gap of only 0.48 eV, so the permittivity is a rough one, from a coarse k-mesh that avoids the points of high symmetry.", "VASP then ran HSE06 on three of the defect's structures and on the perfect cell, with the atoms held. Those are the states that were stable in r²SCAN or might become so, and the hybrid hasn't tested any other charge. The valence-band top is the perfect cell's highest level, moved by r²SCAN's step from its k-point to the true top, and the gap of 1.2 eV is HSE06's by our DFT code.", "As the Fermi level rises through the gap, the defect's charge goes from +1 to −1. (+1/−1) lies 1.10 eV above the valence-band top and 0.12 eV below the conduction-band bottom. It takes more than one electron at once (negative U), and there the charge 0 lies 0.10 eV higher by a hydrogen-like estimate.", "Counting from the valence-band top, the study from r²SCAN's energies, in the same gap, has (+1/−1) at 1.03 eV.", "At a charge of +1, it has 1 S at 1.39 Å, and one Cu atom has moved 0.7 Å away from it. At a charge of −1, it has 1 Ge at 1.57 Å."]}, "run_times": {"this_property": ["Our DFT code, r²SCAN single point (8 atoms, 4×4×4 k-mesh): 10 s on 4 vCPUs (Intel Xeon).", "Our DFT code, HSE06 single point with band energies (8 atoms, 5×5×5 k-mesh, bands at 2 k-points): 1.7 min on 16 vCPUs (Intel Xeon).", "Our DFT code, r²SCAN single point with band energies (8 atoms, 5×5×5 k-mesh, bands at 4 k-points): 13 s on 4 vCPUs (Intel Xeon).", "Our DFT code, r²SCAN DFPT permittivity and Born charges with their ground state (8 atoms, 4×4×4 k-mesh): 14 min on 4 vCPUs (Intel Xeon).", "Our DFT code, r²SCAN DFPT Γ-point phonons with their ground state (8 atoms, 4×4×4 k-mesh): 67 s on 16 vCPUs (Intel Xeon).", "pydefect, finite-size charge corrections, 14 runs: 1 to 3 s each on 4 vCPUs, summing to 28 s.", "Its runs, timed or not, include those on the perfect crystal, and the semilocal search for the defect's structures."]}}